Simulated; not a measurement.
{"formula": "TeI4", "space_group": "I4_1/amd", "property": "the band gap in the modified Becke–Johnson potential, a semilocal stand-in for a hybrid", "method": {"name": "the mBJ potential, starting from the crystal as relaxed in r²SCAN+rVV10", "program": "VASP 6.6.1", "run_in": "mBJ", "in_general": "Tran and Blaha's potential (2009) is made for gaps. It is self-consistent on the ground state's structure and magnetic order, without spin–orbit coupling. In our tests against measured gaps, it erred by 0.2 eV without bias for 29 common s–p semiconductors, where r²SCAN was 0.55 too low. mBJ averaged 0.7 too low for wide-gap insulators, 0.4 for empty d shells and 1.3 for copper(I). Open d shells can be far off. VASP gives the potential and its levels, and our own scripts find the band edges.", "caveats": ["The authors of mBJ fitted its two parameters to the measured band gaps of 23 solids, and this crystal may have been among them."]}, "values": {"band_gap_in_mBJ_in_eV": 1.87, "excess_of_the_least_direct_gap_over_the_band_gap_in_mBJ_in_eV": 0.02}, "structure": {"origin_choice": 2, "cell": {"a": 16.895, "c": 11.79}, "sites": [["Te", "16h", 0, 0.1106, 0.229], ["I", "16h", 0, 0.12, 0.5051], ["I", "16h", 0, 0.1261, -0.005], ["I", "32i", 0.1237, 0.0015, 0.2399]], "relaxed_in": "r²SCAN+rVV10", "starting_structure": "a calculated one from the Materials Project"}, "notes_on_the_results": {"notes": ["Band gap in mBJ, by VASP, on the structure that r²SCAN+rVV10 gave: 1.87 eV, indirect, from a point near k = (0.33, 0, 0.44) to a point near k = (0, 0, 0.53). At their nearest, the two edges' k-points lie 0.13 Å⁻¹ apart. The least direct gap is 1.89 eV, at a point near k = (0.11, 0, 0.47). Here k is in the reciprocal axes of the conventional cell.", "The potential's strength c, which follows from the cell's mean of |∇ρ|/ρ, is 1.25. Becke and Johnson's own potential has c = 1.", "Band gap in r²SCAN+rVV10 itself, by our DFT code in the ground state: 1.75 eV, indirect, from the zone-boundary point k = (0.5, 0, 0.5) to a point near k = (0, 0, 0.53)."]}, "run_times": {"this_calculation": ["VASP, mBJ ground state and band-edge search (40 atoms, 2×2×2 k-mesh): 64 min on 16 vCPUs (AMD EPYC)."]}}